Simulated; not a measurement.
{"formula": "TiMnIr2", "space_group": "P4/mmm", "property": "Mössbauer parameters", "of": {"nucleus": "193Ir"}, "method": {"name": "r²SCAN", "program": "dft", "known_error": "These runs use the DFT code's usual PAW data, as the ground state did."}, "notes": ["The hyperfine field rests on the calculated magnetic order, leaves out its orbital and dipolar parts, which can be as large, and isn't given as a value. It has hardly been tested at this nucleus, and may be several times off.", "Spin–orbit coupling is left out, which can move the gradients at and beside Ir. In our tests it moved some heavy elements' by next to nothing, and Bi's in Bi₂Se₃ by over half.", "The gradients are those of the magnetic state, whose order, uneven filling of the orbitals or slight distortion can give a site a gradient or an asymmetry that the structure's symmetry forbids.", "A range runs over a site's atoms, which the magnetic state makes differ.", "The remaining notes are on the crystal's structure and ground state.", "r²SCAN can give a metal moments that are too large, or that the real one lacks, and can choose the wrong order."], "caution": "The crystal's structure or ground state is in some doubt; see the notes after the results.", "structure": {"cell": {"a": 4.059, "c": 3.473}, "sites": [["Ti", "1a", 0, 0, 0], ["Mn", "1c", 0.5, 0.5, 0], ["Ir", "2e", 0, 0.5, 0.5]], "relaxed_in": "r²SCAN", "starting_structure": "a calculated one from the Open Quantum Materials Database"}, "values": {"sites": {"Ir": {"isomer_shift_mm_per_s": {"from": 0.89, "to": 0.91}, "quadrupole_splitting_mm_per_s": {"from": 1.95, "to": 2.35}, "Vzz_1e21_V_per_m2": {"from": 11.7, "to": 15.0}, "asymmetry": {"from": 0.33, "to": 0.7}, "Vzz_axis": "along c", "contact_hyperfine_field_T": null}}}, "ground_state": {"method": "r²SCAN", "program": "dft", "energy_above_hull_meV_per_atom": 0, "magnetic_order": "antiferromagnetic"}, "notes_on_the_results": {"notes": ["The parameters are for atoms at rest. Velocities are for the γ ray of 73 keV. The splitting has the sign of eQVzz, for the ground level's tabulated quadrupole moment Q of +751 mb (Stone, IAEA, INDC(NDS)-0833, 2021).", "At Ir the calculation gives a contact hyperfine field of size 0.0 to 71.8 T.", "By Löwdin's projections in the DFT code, Ir's d orbitals hold 8.07 electrons, and dxy + dx²−y² − (dxz + dyz)/2 − dz² is −0.09, with z along the axis of Vzz. These counts move charge from anions to cations, so they compare only between sites with like neighbours, and to about 0.03 electron. A positive imbalance makes Vzz more positive, but uneven p orbitals, which aren't counted, often outweigh it.", "The isomer shift is against Ir metal, from the density at the nucleus by a straight line that is fitted to the measured shifts of 7 sites. So few sites make the known error itself unsure, and five of them are complex ions, which we calculated in salts of our own choice.", "The remaining notes are on the crystal's structure and ground state.", "In its magnetic order, a distortion strains the crystal by up to 0.2%, which is averaged out in the structure that is given."]}, "run_times": {"this_property": ["r²SCAN single point with electric field gradients (8 atoms, 3,332 k-points, spin-polarised): 3.2 min on 16 vCPUs (Intel Xeon).", "r²SCAN single point with electric field gradients on a coarser k-mesh as a check (8 atoms, 1,536 k-points, spin-polarised): 1.7 min on 16 vCPUs (Intel Xeon).", "r²SCAN single point (8 atoms, 792 k-points, spin-polarised): 22 s on 16 vCPUs (AMD EPYC).", "Together these used 84 vCPU-minutes."]}}